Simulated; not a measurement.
{"formula": "V2O(PO4)2", "space_group": "Pnma", "property": "refractive index and optical absorption", "method": {"name": "r²SCAN+U by independent particles, moved to HSE06's gap, without excitons, local fields, phonons or spin–orbit coupling", "program": "dft", "known_error": "We have no test on magnets, and in our tests on 54 other crystals with direct gaps over 1.2 eV, it missed the refractive index measured below the gap by 3% on average."}, "notes": ["The onsets share the error of HSE06's gap. In our tests on seven magnetic oxides of Ti or V, HSE06's gap was 0.9 to 2.2 eV wider than the measured one.", "Coordinates of k are in the reciprocal axes of the conventional cell.", "The remaining notes are on the crystal's structure and ground state.", "r²SCAN+U can choose the wrong magnetic order, or give one to a crystal that really has none.", "A U can give moments to a compound with one d electron that really has none, as it does the metal SrVO₃, and VO₂, whose ions really pair."], "caution": "Some of these results are doubtful; see the notes after them.", "values": {"refractive_index_at_long_wavelengths": 2.0, "electronic_permittivity": 3.99, "refractive_index_at_589_nm": 2.14, "refractive_index_at_589_nm_by_polarisation": {"along a": 2.16, "along b": 2.26, "along c": 2.01}, "birefringence_at_long_wavelengths": 0.188, "birefringence_at_589_nm": 0.243, "abbe_number": null, "onset_of_direct_absorption_at_1_per_μm_eV": 2.59, "onset_above_band_gap_eV": 0.0, "onset_of_direct_absorption_at_10_per_μm_eV": 2.6, "direct_absorption_at_589_nm_per_μm": 0, "efficiency_of_an_ideal_solar_cell_0.5_μm_thick_by_direct_absorption_percent": 10.8}, "structure": {"cell": {"a": 13.864, "b": 6.162, "c": 7.637}, "sites": [["V", "4a", 0, 0, 0], ["V", "4c", 0.1284, 0.25, 0.3483], ["P", "4c", 0.3084, 0.25, 0.405], ["P", "4c", 0.4404, 0.25, 0.8548], ["O", "4c", 0.0127, 0.25, 0.5011], ["O", "4c", 0.0437, 0.25, 0.1379], ["O", "4c", 0.224, 0.25, 0.536], ["O", "4c", 0.252, 0.25, 0.2303], ["O", "4c", 0.4899, 0.25, 0.6685], ["O", "8d", 0.1241, 0.5498, 0.3542], ["O", "8d", 0.1266, 0.5492, 0.9264]], "relaxed_in": "r²SCAN+U (U = 1 eV on V)", "starting_structure": "a calculated one from the Alexandria database"}, "ground_state": {"method": "r²SCAN+U", "program": "dft", "energy_above_hull_meV_per_atom": 64, "magnetic_order": "ferromagnetic"}, "notes_on_the_results": {"notes": ["Every transition is moved up by 1.52 eV, which makes the least direct gap 2.59 eV, as in HSE06. That is also its band gap, to within 0.02 eV.", "The transition across r²SCAN+U's least direct gap, at a point near k = (0, 0.33, 0), is weak: its Kane energy 2|p|²/m is 0.04 eV, as a mean over polarisations (0.00 along a, 0.05 along b and 0.07 along c). Several states lie at each end, and the Kane energy is summed over those at one end. The first transition at that point whose mean Kane energy is 1 eV or more lies 2.61 eV higher. But absorption is strong just above that gap, so the transition across the least direct gap doesn't describe the edge.", "The polarisations' onsets lie close together: their spread, from where one reaches 1 per μm to where all do, is 0.02 eV.", "Up to 10 eV, the mean ε₂, smoothed by 0.1 eV, has peaks of 1.7 at 2.7 eV, 1.7 at 3.2 eV, 3.8 at 5.4 eV and 2.7 at 7.3 eV.", "The mean index rises by 0.4301 from 656 to 486 nm, for an Abbe number of 2.7, which doesn't count, since the crystal absorbs at or near those wavelengths.", "Sunlight (AM1.5G) offers 5.2 mA/cm² above the band gap of 2.58 eV, of which a film 500 nm thick on a mirror, with no reflection at its front, absorbs 5.1. With only the radiative loss of a perfect absorber with that gap, a film's efficiency would be 10.8%. That is as uncertain as the absorption near the edge.", "The shift exceeds the gap that it corrects, so the strength of the absorption near the edge is uncertain. Where that absorption is strong, the index is uncertain too, even at long wavelengths. In a magnet one shift for all transitions is crude, and those within an ion's own shell, which colour many such crystals, are missing.", "The remaining notes are on the crystal's structure and ground state.", "Another structure of this formula, one from the Materials Project in space group Pbcn, lies 57 meV per atom below the crystal."]}, "run_times": {"this_property": ["HSE06 single point with band energies (52 atoms, 18 k-points, bands at 8 k-points, spin-polarised): 5.2 min on 32 vCPUs (Intel Xeon).", "r²SCAN+U single point with independent-particle optics (52 atoms, 64 k-points, 369 bands, k·p interpolation between the k-points, spin-polarised): 2.0 min on 16 vCPUs (AMD EPYC).", "r²SCAN+U single point with independent-particle optics (52 atoms, 64 k-points, 1 k-point for the optics, 105 empty bands, spin-polarised): 2.2 min on 16 vCPUs (AMD EPYC).", "Together these used 3.9 vCPU-hours."]}}